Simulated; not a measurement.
{"formula": "MnCr2MoO8", "space_group": "Cmmm", "property": "relaxed structure and formation energy", "method": {"name": "r²SCAN+U (U = 1.7 eV on Mn, 1 eV on Cr and 2.7 eV on Mo)", "program": "dft", "known_error": "On oxides and halides with a U in our tests, it missed measured formation enthalpies by 0.03 eV per atom and volumes by 1% on average. Its competing phases and elements may have used one too. Put on one zero, their energies agreed within 0.13 meV per atom in nine of ten, but about one magnetic run in fifty ended in another state."}, "notes": ["A learned potential took the relaxation's first steps, and DFT finished it. No distortion of lower symmetry was looked for, except any that an order of spins or orbitals brings, so the crystal may be unstable against one.", "The hull is built from a list of measured and predicted phases of these elements, in the same method. Most of those were relaxed by a learned potential and then loosely by DFT, which in a few left the potential's cell as it was.", "The energies of the metals with a U, and of O₂, F₂ and Cl₂, each have a shift that is fitted to measured formation enthalpies.", "The states at the Fermi level are averaged over about 0.1 eV.", "A label such as O1 counts that element's sites, in the structure's order.", "The formation energy is relative to Mn's fitted energy, Cr's fitted energy, Mo's fitted energy and O₂'s fitted energy.", "Our list of phases has no other structure of this formula, so none was compared.", "r²SCAN+U can choose the wrong magnetic order, or give one to a crystal that really has none."], "caution": "Some of these results are doubtful; see the notes after them.", "values": {"formation_energy_eV_per_atom": -2.055, "energy_above_hull_meV_per_atom": 38, "band_gap_eV": 0.0, "states_at_fermi_level_per_eV_per_atom": 0.27, "unenhanced_sommerfeld_coefficient_mJ_per_K2_per_mol_of_atoms": 0.64, "density_g_per_cm3": 5.29, "volume_Å3_per_atom": 10.02, "magnetic_order": "ferromagnetic", "kind_of_order_is_decided_in_this_method": true, "net_moment_μB_per_formula_unit": 9.0, "dimensions_of_bonding": 3, "is_polar": false, "nearest_neighbours_Å": {"Cr–O": 1.91, "Mn–O": 1.92, "Mo–O": 1.92}, "neighbours": {"Mn": "6 O at 1.92 Å [MnO₆ octahedron, angles 81 to 99°]", "Cr": "6 O (2 at 1.91, 2 at 1.95 and 2 at 1.97 Å) [CrO₆ octahedron, angles 78 to 100°]", "Mo": "6 O (2 at 1.92 and 4 at 1.96 Å) [MoO₆ octahedron, angles 79 to 101°]", "O1": "2 Cr at 1.91 Å and 1 Mn at 1.92 Å", "O2": "1 Mo at 1.92 Å and 2 Cr at 1.97 Å", "O3": "1 Mn at 1.92 Å, 1 Cr at 1.95 Å and 1 Mo at 1.96 Å"}, "shortest_distances_of_other_pairs_Å": {"Cr–Cr": 2.89, "Mn–Mo": 2.98, "Mn–Cr": 3.48, "Cr–Mo": 3.52}, "lowest_mixture_of_other_formulas": [{"formula": "Cr2Mo3O12", "space_group": "Pbcn", "share_of_atoms": 0.472, "formation_energy_eV_per_atom": -2.062, "structure_is_from": "the Materials Project"}, {"formula": "Cr2O3", "space_group": "R-3c", "share_of_atoms": 0.278, "formation_energy_eV_per_atom": -2.375, "structure_is_from": "the Materials Project"}, {"formula": "MnO2", "space_group": "P4_2/mnm", "share_of_atoms": 0.25, "formation_energy_eV_per_atom": -1.836, "structure_is_from": "the Materials Project"}], "energy_above_that_mixture_meV_per_atom": 38}, "structure": {"cell": {"a": 6.33, "b": 6.382, "c": 5.951}, "sites": [["Mn", "2a", 0, 0, 0], ["Cr", "4l", 0, 0.5, 0.2427], ["Mo", "2d", 0, 0, 0.5], ["O", "4g", 0.303, 0, 0], ["O", "4h", 0.3038, 0, 0.5], ["O", "8n", 0, 0.1947, 0.2452]], "relaxed_in": "r²SCAN+U (U = 1.7 eV on Mn, 1 eV on Cr and 2.7 eV on Mo)", "before_relaxation": {"source": "a calculated one from the Alexandria database", "space_group": "Cmmm", "cell": {"a": 6.442, "b": 6.507, "c": 6.067}, "sites": [["Mn", "2a", 0, 0, 0], ["Cr", "4l", 0, 0.5, 0.2437], ["Mo", "2d", 0, 0, 0.5], ["O", "4g", 0.3025, 0, 0], ["O", "4h", 0.3039, 0, 0.5], ["O", "8n", 0, 0.1936, 0.2455]]}}, "notes_on_the_results": {"notes": ["Through its 6 O, Mn shares edges with 2 Mo, and corners with 8 Cr. Through its 6 O, Cr shares edges with 2 Cr, and corners with 4 Mn and 4 Mo. Through its 6 O, Mo shares edges with 2 Mn, and corners with 8 Cr.", "Occupations of the d shells' natural orbitals, out of 1 for each spin, with U = 1 eV on Cr and 1.7 eV on Mn and 2.7 eV on Mo: Mn, majority 0.99 × 2, 0.98, 0.58, 0.51 and minority 0.30, 0.27, 0.11 × 2, 0.08; Cr, majority 0.97, 0.88, 0.84, 0.36, 0.34 and minority 0.27, 0.25, 0.11 × 2, 0.08; Mo, majority 0.88, 0.44, 0.41, 0.39, 0.38 and minority 0.37 × 2, 0.27, 0.26, 0.15.", "The electrons with a U may settle in several states, and this is the lowest that a search found in this cell.", "It has no gap, as the valence and conduction bands overlap, by at least 0.23 eV.", "The crystal comes out as a metal with its U, which suits insulators: a U favours moments, and an order of charges or orbitals that would open a gap can be missed."]}, "run_times": {"relaxation_and_ground_state": ["The learned potential PET-OMat, first guess at the structure, which DFT may not use (12 atoms): 9 s on 4 vCPUs (AMD EPYC).", "r²SCAN+U single point, 20 runs (12 atoms): from 10 s (54 k-points, spin-polarised, light settings) to 29 s (216 k-points, spin-polarised, light settings) on 4 vCPUs (AMD EPYC), summing to 5.2 min.", "r²SCAN+U single point, 16 runs (spin-polarised): from 7 s to 48 s (both of those: 24 atoms, 108 k-points, light settings) on 16 vCPUs (AMD EPYC), summing to 6.6 min.", "r²SCAN+U search for the lowest filling of the orbitals, 2 runs (12 atoms, 32 k-points, spin-polarised, light settings): 11 to 21 s each on 4 vCPUs (AMD EPYC).", "r²SCAN+U relaxation, 3 runs (spin-polarised): from 19 s (12 atoms, 288 k-points, 7 steps) to 69 s (24 atoms, 180 k-points, 10 steps) on 16 vCPUs (AMD EPYC), summing to 2.3 min.", "r²SCAN+U single point (12 atoms, 216 k-points, spin-polarised, light settings): 33 s on 4 vCPUs (AMD EPYC).", "r²SCAN+U single point, 4 runs (24 atoms, spin-polarised, light settings): from 25 s (108 k-points) to 61 s (128 k-points) on 16 vCPUs (AMD EPYC), summing to 2.7 min.", "r²SCAN+U single point with band energies, 6 runs (12 atoms, 720 k-points, spin-polarised): from 13 s (bands at 8 k-points) to 28 s (bands at 481 k-points) on 16 vCPUs (AMD EPYC), summing to 2.0 min.", "Together these used 4.1 vCPU-hours."]}}